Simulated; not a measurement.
{"formula": "CuIn2PSe2", "space_group": "I-4m2", "property": "surface energy and band edges", "of": {"face": "(1 1 6)", "termination": "Se, with CuIn2P at 0.14 Å beneath it as cut"}, "method": {"name": "r²SCAN+rVV10 on a slab, with HSE06 for the band edges that are marked so", "program": "dft", "known_error": "In our tests on ten faces, ionisation energies were on average 0.4 eV off in HSE06 and 0.8 in r²SCAN, and up to 1.1 and 1.7 too low (MgO), and seven faces' affinities 0.3 and 0.4 eV off on average, and up to 0.9 and 1.2; the surface energy is untested."}, "notes": ["Those differ slightly, which adds to the error of any difference between the runs, and can by itself fail a check.", "The cut breaks 2.8 Cu–Se (2.42 Å), 2.8 In–P (2.54 Å) and 2.8 In–Se (2.62 Å) bonds per nm², for the two new faces together.", "The slab is bare and stoichiometric. A learned potential (PET-OMat) chose its cut and starting positions, from which r²SCAN+rVV10 relaxed it, with its middle held. A reconstruction may have been missed.", "The remaining notes are on the crystal's structure and ground state.", "r²SCAN+rVV10 puts Cu's and Ag's filled d levels too high, so such a compound's gap is typically 0.6 to 1.1 eV too narrow, and can close."], "values": {"surface_energy_J_per_m2": 0.65, "ionisation_energy_eV": 4.91, "electron_affinity_eV": 4.8, "ionisation_energy_hse06_eV": 5.42, "electron_affinity_hse06_eV": 4.6, "gap_at_face_eV": 0.12, "tensile_surface_stress_averaged_over_directions_N_per_m": 0.3, "outer_atoms_move_out_from_slab_middle_A": {"Se": 0.04}}, "structure": {"cell": {"a": 4.131, "c": 17.335}, "sites": [["Cu", "2a", 0, 0, 0], ["In", "4e", 0, 0, 0.3352], ["P", "2c", 0, 0.5, 0.25], ["Se", "4f", 0, 0.5, 0.5722]], "relaxed_in": "r²SCAN+rVV10", "starting_structure": "a calculated one, made by putting other elements into a structure from the Materials Project or the Crystallography Open Database and relaxing it with the learned potential PET-OMat", "slab": {"atoms": 48, "thickness_A": 16.4, "surface_cell": {"a": 5.84, "b": 12.32, "gamma": 90.0}}}, "ground_state": {"method": "r²SCAN+rVV10", "program": "dft", "energy_above_hull_meV_per_atom": 12, "magnetic_order": "none"}, "run_times": {"this_property": ["The learned potential PET-OMat, first guess at the structure, which DFT may not use (6 atoms): 14 s on 4 vCPUs (AMD EPYC).", "The learned potential PET-OMat, screening and relaxations of candidate slabs, 3 runs (at most 128 atoms): from 30 s (1 face) to 3.3 min (13 faces) on 16 vCPUs (AMD EPYC), summing to 4.6 min.", "r²SCAN+rVV10 relaxation in a fixed cell, 7 runs (cell with vacuum): from 27 s (24 atoms, 16 k-points, 4 steps) to 2.2 min (48 atoms, 27 k-points, 6 steps) on 16 vCPUs (AMD EPYC), summing to 7.4 min.", "r²SCAN+rVV10 single point, 4 runs: from 19 s (24 atoms, 9 k-points, cell with vacuum) to 39 s (24 atoms, 25 k-points, cell with vacuum) on 4 vCPUs (AMD EPYC), summing to 2.0 min.", "r²SCAN+rVV10 single point, 8 runs: from 20 s (30 atoms, 6 k-points, cell with vacuum) to 3.2 min (48 atoms, 56 k-points, cell with vacuum) on 16 vCPUs (AMD EPYC), summing to 8.8 min.", "r²SCAN+rVV10 single point with band energies, 3 runs (cell with vacuum): from 57 s (36 atoms, 25 k-points, bands at 28 k-points) to 4.9 min (48 atoms, 56 k-points, bands at 21 k-points) on 16 vCPUs (AMD EPYC), summing to 7.5 min.", "r²SCAN+rVV10 single point with band energies (6 atoms, 147 k-points, bands at 1 k-point): 9 s on 4 vCPUs (AMD EPYC).", "HSE06 single point (6 atoms, 147 k-points): 16 s on 16 vCPUs (AMD EPYC).", "HSE06 single point, 4 runs: from 41 s (6 atoms, 147 k-points) to 28 min (30 atoms, 10 k-points, cell with vacuum) on 16 vCPUs (AMD EPYC), summing to 59 min.", "HSE06 single point with band energies (6 atoms, 147 k-points, bands at 3 k-points): 39 s on 16 vCPUs (AMD EPYC).", "Together these used 24 vCPU-hours.", "These runs were for 3 cuts of its faces together."]}}